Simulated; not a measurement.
{"material": "amorphous InGaZnO₄", "defect": "Cr in place of In", "method": "These results are calculated by density functional theory, in the hybrid HSE06 unless a key names another functional. The film is modelled by 6 periodic cells, with no surface, which were chosen from 8 for a low energy and a wide gap. First the learned potential PET-MAD-S 1.6 quenched them from the melt at about 60 K/ps, with springs to keep hot anions from pairing. r²SCAN then aged each by keeping whichever of over 100 local disturbances lowered it, and r²SCAN+rVV10 relaxed it to zero stress. Plain r²SCAN then relaxed its atoms once more. Each site is a random In atom of a cell. The film only relaxes about the defect, and isn't melted or annealed with it, so an impurity that was there during growth may be bonded otherwise. Our plane-wave PAW DFT code relaxed each charge at fixed volume and spin, first in r²SCAN (500 eV) from distorted starts and from the neighbouring charges' structures, and then in HSE06 (450 eV) from the best of those, and at some sites also from the bond that two holes make in the cell with nothing added, at the k-point (¼, ¼, ¼), with Γ too for the band edges. Spin–orbit coupling and zero-point motion are left out. Charged cells have Kumagai and Oba's correction, and vertical levels that of Gake et al., both in our own code, with the film's dielectric constants from perturbation theory in r²SCAN, at Γ in one to three of its cells. A carrier that is trapped away from the defect gets a point charge of its own, even in a neutral cell. Where such a neutral has one pair and no spin, the defect's point charge is shifted by the dipole of the ions' moves. With a distant carrier the correction is rough, and can be off by more than the error stated below.", "known_error": "In our tests, mostly on vacancies, H and main-group guests in oxides and nitrides, a site's thermodynamic level in HSE06 moved by 0.05 eV in VASP at the same structures (root mean square), by 0.2 in a cell four times as large, and by 0.2 with 60% more starts, which moved a mean of six sites by 0.1. Most hardly moved, and a few by 1 eV or more. Those starts moved HSE06's vertical levels by 0.4 eV, and formation energies in both HSE06 and r²SCAN by 0.2, apart from two sites in Si₃N₄. Where we compared them, HSE06's gaps of such cells lay from about 1.5 eV under measured ones (SiO₂ and AlN) to about 1 over (Nb₂O₅), so whether a level near an edge is in a real film's gap isn't settled.", "check_against_measurements": "In HSE06, eleven vertical levels in amorphous oxides were 0.9 eV from measured absorption, photoemission and detrapping energies (root mean square), which misses our bar of 0.6, though an absorption also has the attraction that these leave out. The error in a change was 1.2 eV, against 2.1 for predicting none. HSE06's thermodynamic levels in two silicate glasses failed against redox potentials in melts: under 80% of pairs were in order, and changes were worse than predicting none. A melt compensates each charge and these cells don't, and the errors follow the defect's charge, by about 1 eV for each unit.", "definitions": "A level is the Fermi level at which two relaxed charges are equal in energy, whatever barrier lies between them. A vertical level keeps the atoms of its first charge, and has no attraction between electron and hole. Each method's edges are its own highest filled and lowest empty levels of the same cell with nothing added. They can be tail states, and they and the film's own traps can lie on the miscoordinated atoms that a fast quench leaves. U is the level at which a charge gains an electron less that at which it loses one. It is given only at sites where every carrier is on or beside the defect, and the spin on the Cr changes in both steps with no bond between anions made or broken, so its mean needn't be the difference of the mean levels. A carrier counts as spread if under about half of it lies in a sphere of 15 atoms' volume. So small a cell can't hold a shallow, hydrogen-like state. A state with no unpaired electron is spin-restricted. Some vertical levels' final states were also tried with two unpaired electrons, of parallel or opposed spins, and the lowest that is on or beside the defect counts. Each method has its own state of each charge, which is the lowest that it found before any correction, except that one with a spread carrier has to be 0.7 eV lower to count, and one with a carrier trapped elsewhere 0.5 eV. Charges that weren't tried can be lower, as the film itself can trap further carriers. A bond is any contact within 0.45 Å of the covalent radii's sum that no third atom bridges at over 80°. But two cations, or two anions, that have two N or O neighbours in common count as bonded only if they share a filled orbital near the gap. Formation energies have the Fermi level at the method's own valence edge, and exchange atoms with bcc Cr and tetragonal In. They leave out what the glass itself gained, where undoing the defect shows a gain. If the Cr held all the change, its formal valence would be the charge plus 3. An atom's spin or share is that in its Voronoi cell. Where a state lists contacts between the film's cations, two that have an N or O neighbour in common appear only if they share a filled orbital near the gap. A real bond can be missing from that list.", "charges_tried": ["+3", "+2", "+1", "0", "−1"], "site": "5 of 6", "place_angstrom": [10.65, 8.45, 7.77], "bonds_of_the_In_that_was_there_in_r2scan": "O at 2.06, O at 2.14, O at 2.17, O at 2.18, O at 2.22, O at 2.25 Å", "the_host_cells_atoms_by_number_of_bonds_in_r2scan": {"Ga": {"4": 8, "5": 6, "6": 1}, "In": {"5": 9, "6": 6}, "O": {"3": 26, "4": 33, "5": 1}, "Zn": {"4": 9, "5": 6}}, "structure_before_relaxing_made_from_the_r2scan_host": {"lattice_angstrom": [[10.6, -0.059, 0.395], [-0.066, 11.175, 0.141], [0.393, 0.138, 10.858]], "positions_angstrom": {"Ga1": [1.38, 1.58, 4.5], "Ga2": [7.53, 7.0, 7.79], "Ga3": [9.62, 3.79, 11.62], "Ga4": [6.83, 8.03, 1.94], "Ga5": [9.24, 5.79, 5.77], "Ga6": [1.79, 3.6, 10.09], "Ga7": [7.7, 9.01, 9.91], "Ga8": [8.9, 9.95, 2.84], "Ga9": [10.63, 9.94, 10.48], "Ga10": [6.16, 10.02, 4.34], "Ga11": [10.18, 0.3, 7.82], "Ga12": [4.55, 5.73, 8.02], "Ga13": [0.6, 0.94, 1.08], "Ga14": [3.79, 7.86, 2.95], "Ga15": [2.96, 10.73, 3.1], "In16": [4.74, 8.88, 8.29], "In17": [4.04, 1.18, 6.01], "In18": [5.61, 6.95, 5.17], "In19": [6.97, 5.19, 2.85], "In20": [2.23, 6.42, 6.03], "In21": [8.05, 1.34, 9.71], "In22": [6.56, 4.03, 5.97], "In23": [4.73, 2.64, 8.94], "In24": [10.04, 5.07, 8.82], "In25": [2.7, 0.05, 8.93], "In26": [8.59, 1.82, 3.44], "In27": [0.81, 7.82, 3.64], "In28": [9.82, 7.12, 0.9], "In29": [0.23, 4.5, 3.02], "O30": [0.6, 2.84, 11.37], "O31": [8.21, 6.08, 9.19], "O32": [2.21, 4.14, 2.46], "O33": [0.51, 6.43, 2.05], "O34": [2.48, 11.25, 4.87], "O35": [0.88, 3.6, 8.49], "O36": [1.32, 8.24, 10.39], "O37": [10.33, 5.34, 10.89], "O38": [8.12, 6.76, 2.06], "O39": [5.58, 7.15, 3.04], "O40": [2.74, 2.77, 5.14], "O41": [0.54, 1.57, 6.31], "O42": [2.83, 6.67, 3.99], "O43": [5.39, 4.55, 9.18], "O44": [3.86, 10.44, 7.25], "O45": [8.47, 1.33, 7.61], "O46": [1.84, 1.09, 2.49], "O47": [6.68, 8.7, 5.5], "O48": [3.15, 2.37, 10.46], "O49": [8.86, 3.96, 2.55], "O50": [7.97, 11.05, 4.67], "O51": [1.2, -0.35, -0.07], "O52": [6.78, 8.56, 8.34], "O53": [3.13, 1.77, 7.86], "O54": [9.65, 8.81, 4.06], "O55": [5.58, 0.54, 4.77], "O56": [8.51, 3.34, 10.25], "O57": [6.19, 5.92, 7.02], "O58": [2.16, 9.14, 2.52], "O59": [5.65, 2.38, 6.96], "O60": [4.06, 10.01, 10.06], "O61": [4.07, 7.58, 6.56], "O62": [4.29, 9.35, 4.07], "O63": [10.51, 2.56, 4.36], "O64": [3.48, 7.29, 1.2], "O65": [7.12, 10.67, 10.28], "O66": [7.86, 2.65, 5.19], "O67": [10.95, 5.73, 5.14], "O68": [5.98, 4.92, 0.96], "O69": [9.68, 0.44, 2.34], "O70": [9.35, 9.18, 1.2], "O71": [4.34, 11.2, 1.99], "O72": [1.4, 8.38, 5.66], "O73": [4.21, 7.08, 9.25], "O74": [0.95, 6.62, 7.83], "O75": [9.0, 7.33, 6.73], "O76": [7.11, 1.85, 1.99], "O77": [5.32, 4.84, 4.45], "O78": [6.61, 8.07, 11.09], "O79": [1.01, 10.21, 8.31], "O80": [9.51, 10.02, 7.08], "O81": [9.87, 11.61, 9.85], "O82": [7.02, 9.69, 2.68], "O83": [9.47, 8.56, 9.65], "O84": [2.6, 5.19, 10.42], "O85": [4.55, 2.83, 2.53], "O86": [6.02, 1.85, 10.33], "O87": [9.13, 4.42, 7.02], "O88": [7.72, 5.6, 4.8], "O89": [3.25, 4.88, 7.04], "Zn90": [2.38, 8.95, 0.52], "Zn91": [7.26, 0.97, 6.08], "Zn92": [7.14, 4.77, 10.0], "Zn93": [3.66, 4.05, 3.83], "Zn94": [3.07, 9.4, 5.75], "Zn95": [8.57, 9.28, 5.63], "Zn96": [1.99, 3.18, 6.99], "Zn97": [5.28, 6.62, 10.97], "Zn98": [5.12, -0.26, 0.12], "Zn99": [5.55, 1.21, 2.92], "Zn100": [2.28, 5.76, 1.36], "Zn101": [5.82, 2.95, 1.01], "Zn102": [2.97, 2.49, 1.53], "Zn103": [9.54, 2.65, 6.36], "Zn104": [2.14, 6.77, 9.43], "Cr105": [10.65, 8.45, 7.77]}}, "gap_in_hse06_ev": 2.5, "gap_in_r2scan_ev": 1.34, "levels": [{"charges": "+3/+2", "above_valence_edge_in_hse06_ev": 0.59, "below_conduction_edge_in_hse06_ev": 1.91, "above_valence_edge_in_r2scan_ev": -0.66}, {"charges": "+2/+1", "above_valence_edge_in_hse06_ev": -0.03, "below_conduction_edge_in_hse06_ev": 2.54, "above_valence_edge_in_r2scan_ev": -0.34, "notes_on_hse06": ["Here it lies below the valence edge, so charge +2 is at best metastable."]}, {"charges": "+1/0", "above_valence_edge_in_hse06_ev": 1.07, "below_conduction_edge_in_hse06_ev": 1.44, "above_valence_edge_in_r2scan_ev": 0.65}, {"charges": "0/−1", "above_valence_edge_in_hse06_ev": null, "below_conduction_edge_in_hse06_ev": null, "notes_on_hse06": ["Here there is no value, as a carrier is spread over the cell at charge −1."]}, {"charges": "+3/+1", "above_valence_edge_in_hse06_ev": 0.28, "below_conduction_edge_in_hse06_ev": 2.23, "above_valence_edge_in_r2scan_ev": -0.5}], "vertical_levels": [{"from_charge": "+3", "to_charge": "+2", "above_valence_edge_in_hse06_ev": 2.01, "below_conduction_edge_in_hse06_ev": 0.49}, {"from_charge": "+2", "to_charge": "+3", "above_valence_edge_in_hse06_ev": -0.62, "below_conduction_edge_in_hse06_ev": 3.12, "notes_on_hse06": ["Here it lies within the valence band."]}, {"from_charge": "+1", "to_charge": "0", "above_valence_edge_in_hse06_ev": 2.08, "below_conduction_edge_in_hse06_ev": 0.42}, {"from_charge": "0", "to_charge": "+1", "above_valence_edge_in_hse06_ev": 0.14, "below_conduction_edge_in_hse06_ev": 2.36}], "states_in_hse06": [{"charge": "+3", "unpaired_electrons": 2, "lowest_of_the_charges_tried_at_fermi_levels": "below 0.28 eV", "formation_energy_in_r2scan_ev": -0.99, "correction_included_in_hse06_ev": 0.99, "bonds_of_the_added_Cr": "O at 1.76, O at 1.77, O at 1.83, O at 1.94, O at 2.03 Å", "new_bonds_between_anions": ["O79–O83 at 1.44 Å"], "atoms_with_most_spin": [{"atom": "Cr105", "spin": 1.95}], "other_minima": [{"uncorrected_energy_over_this_in_hse06_ev": -0.35, "unpaired_electrons": 2, "carriers": "some trapped elsewhere in the film"}, {"uncorrected_energy_over_this_in_hse06_ev": 1.04, "unpaired_electrons": 0}], "unpaired_electrons_tried_in_either_method": [0, 2], "starts": {"HSE06": 3, "r²SCAN": 13}, "largest_force_ev_per_angstrom": 0.028, "relaxed_positions_of_atoms_that_moved_over_0.15_angstrom": {"Ga4": [6.76, 8.1, 2.07], "Ga7": [7.57, 9.05, 10.12], "Ga8": [8.78, 10.15, 3.39], "Ga9": [10.75, 9.78, 10.4], "Ga10": [5.91, 9.9, 4.47], "Ga12": [4.52, 5.9, 7.97], "In16": [4.78, 9.01, 8.37], "In23": [4.81, 2.79, 8.86], "In25": [2.72, 0.45, 9.25], "In28": [9.72, 6.9, 0.9], "O36": [1.19, 8.22, 10.62], "O37": [10.34, 5.18, 10.89], "O38": [8.11, 6.89, 2.15], "O42": [2.67, 6.75, 3.96], "O43": [5.34, 4.72, 9.22], "O44": [4.22, 10.4, 7.03], "O45": [8.54, 1.2, 7.58], "O50": [8.38, 11.12, 4.92], "O52": [6.83, 8.56, 8.48], "O53": [3.27, 1.82, 7.82], "O55": [5.73, 0.52, 4.74], "O60": [3.98, 10.15, 10.05], "O61": [4.07, 7.43, 6.56], "O69": [9.54, 0.3, 2.23], "O70": [8.88, 8.57, -0.17], "O73": [4.14, 7.22, 9.26], "O74": [0.72, 6.81, 7.95], "O78": [6.43, 8.18, 11.27], "O79": [1.46, 10.71, 7.79], "O80": [9.7, 9.69, 7.37], "O81": [9.95, 11.37, 9.73], "O82": [7.02, 9.72, 2.9], "O83": [11.82, 9.35, 8.73], "O89": [3.15, 4.93, 7.14], "Zn93": [3.76, 3.92, 3.79], "Zn95": [8.56, 9.22, 5.84], "Cr105": [10.77, 8.28, 7.49]}}, {"charge": "+2", "unpaired_electrons": 3, "carriers": "on or beside the defect", "formation_energy_in_r2scan_ev": -1.65, "correction_included_in_hse06_ev": 0.4, "bonds_of_the_added_Cr": "O at 1.85, O at 1.89, O at 1.96, O at 2.00, O at 2.02 Å", "new_bonds_between_anions": ["O79–O83 at 1.44 Å"], "atoms_with_most_spin": [{"atom": "Cr105", "spin": 2.8}], "other_minima": [{"uncorrected_energy_over_this_in_hse06_ev": -0.45, "unpaired_electrons": 3, "carriers": "some trapped elsewhere in the film"}, {"uncorrected_energy_over_this_in_hse06_ev": -0.32, "unpaired_electrons": 3, "carriers": "some trapped elsewhere in the film"}, {"uncorrected_energy_over_this_in_hse06_ev": 0.01, "unpaired_electrons": 1}, {"uncorrected_energy_over_this_in_hse06_ev": 1.88, "unpaired_electrons": 1, "carriers": "some spread over the cell"}], "unpaired_electrons_tried_in_either_method": [1, 3], "starts": {"HSE06": 5, "r²SCAN": 17}, "largest_force_ev_per_angstrom": 0.016, "relaxed_positions_of_atoms_that_moved_over_0.15_angstrom": {"Ga4": [6.75, 8.11, 2.07], "Ga7": [7.55, 9.04, 10.11], "Ga8": [8.77, 10.16, 3.36], "Ga9": [10.73, 9.81, 10.37], "Ga10": [5.87, 9.9, 4.45], "In23": [4.82, 2.77, 8.85], "In25": [2.73, 0.42, 9.22], "In28": [9.74, 6.91, 0.91], "O31": [8.32, 6.16, 9.3], "O36": [1.2, 8.19, 10.57], "O44": [4.15, 10.4, 7.02], "O50": [8.36, 11.2, 4.85], "O52": [6.8, 8.54, 8.49], "O53": [3.27, 1.82, 7.82], "O61": [4.14, 7.42, 6.64], "O62": [4.14, 9.3, 4.15], "O69": [9.51, 0.29, 2.17], "O70": [8.89, 8.57, -0.23], "O78": [6.42, 8.18, 11.27], "O79": [1.44, 10.75, 7.78], "O80": [9.63, 9.8, 7.3], "O81": [9.93, 11.41, 9.72], "O82": [6.99, 9.73, 2.89], "O83": [11.79, 9.39, 8.76], "Zn94": [2.88, 9.55, 5.84], "Zn95": [8.55, 9.25, 5.82], "Cr105": [10.68, 8.3, 7.56]}}, {"charge": "+1", "unpaired_electrons": 2, "carriers": "on or beside the defect", "lowest_of_the_charges_tried_at_fermi_levels": "above 0.28 eV and below 1.07 eV", "formation_energy_in_r2scan_ev": -1.99, "correction_included_in_hse06_ev": 0.1, "bonds_of_the_added_Cr": "O at 1.74, O at 1.89, O at 1.96, O at 1.98, O at 2.06, O at 2.07 Å", "atoms_with_most_spin": [{"atom": "Cr105", "spin": 2.03}], "other_minima": [{"uncorrected_energy_over_this_in_hse06_ev": 0.4, "unpaired_electrons": 4, "carriers": "some trapped elsewhere in the film"}], "unpaired_electrons_tried_in_either_method": [0, 2, 4], "starts": {"HSE06": 2, "r²SCAN": 10}, "largest_force_ev_per_angstrom": 0.058, "relaxed_positions_of_atoms_that_moved_over_0.15_angstrom": {"Ga8": [8.89, 9.89, 2.59], "Ga9": [10.69, 9.79, 10.36], "In25": [2.67, -0.05, 8.82], "In28": [9.81, 7.03, 1.04], "O42": [2.76, 6.82, 4.06], "O54": [9.69, 8.85, 3.88], "O70": [9.11, 9.07, 0.91], "O72": [1.22, 8.42, 5.79], "O74": [0.86, 6.85, 7.84], "O79": [1.03, 9.95, 8.21], "O80": [9.75, 9.91, 6.92], "O81": [9.9, 11.48, 9.73], "O83": [9.5, 8.61, 9.25], "Zn95": [8.61, 9.27, 5.46], "Cr105": [10.54, 8.55, 7.68]}}, {"charge": "0", "unpaired_electrons": 3, "carriers": "on or beside the defect", "lowest_of_the_charges_tried_at_fermi_levels": "above 1.07 eV", "formation_energy_in_r2scan_ev": -1.34, "bonds_of_the_added_Cr": "O at 1.87, O at 2.00, O at 2.02, O at 2.04, O at 2.08, O at 2.08 Å", "atoms_with_most_spin": [{"atom": "Cr105", "spin": 2.84}], "unpaired_electrons_tried_in_either_method": [1, 3], "starts": {"HSE06": 1, "r²SCAN": 8}, "largest_force_ev_per_angstrom": 0.015, "relaxed_positions_of_atoms_that_moved_over_0.15_angstrom": {"Ga8": [8.91, 9.91, 2.66], "Ga9": [10.66, 9.8, 10.36], "In25": [2.66, -0.05, 8.82], "O70": [9.19, 9.11, 1.01], "O74": [0.92, 6.77, 7.84], "O79": [1.04, 9.97, 8.23], "O80": [9.67, 9.95, 6.96], "O83": [9.47, 8.59, 9.37]}}, {"charge": "−1", "unpaired_electrons": 4, "carriers": "some spread over the cell", "bonds_of_the_added_Cr": "O at 1.87, O at 2.00, O at 2.02, O at 2.04, O at 2.08, O at 2.08 Å", "atoms_with_most_spin": [{"atom": "Cr105", "spin": 2.84}], "other_minima": [{"uncorrected_energy_over_this_in_hse06_ev": 0.0, "unpaired_electrons": 2}], "unpaired_electrons_tried_in_either_method": [0, 2, 4], "starts": {"HSE06": 4, "r²SCAN": 12}, "largest_force_ev_per_angstrom": 0.011, "relaxed_positions_of_atoms_that_moved_over_0.15_angstrom": {"Ga8": [8.91, 9.91, 2.66], "Ga9": [10.66, 9.8, 10.36], "In25": [2.66, -0.05, 8.82], "O70": [9.19, 9.11, 1.01], "O74": [0.92, 6.78, 7.84], "O79": [1.04, 9.97, 8.23], "O80": [9.67, 9.95, 6.97], "O83": [9.48, 8.59, 9.38]}}]}